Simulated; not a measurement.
{"formula": "Na2SrCeCl8", "space_group": "P2/m", "property": "electric field gradients and quadrupole couplings", "method": {"name": "r²SCAN+rVV10", "program": "dft", "known_error": "In our tests on 74 crystals, 83 quadrupole couplings of various elements lay typically 10% from the measured ones, and within 25% four times in five, though small ones can be far off."}, "notes": ["The gradients are for atoms at rest. Vzz is the tensor's principal value of largest size. A coupling is the size of eQVzz/h, for the isotope's tabulated quadrupole moment Q (Stone, IAEA, INDC(NDS)-0833, 2021). A site's number counts its element's sites in the structure's order.", "Spin–orbit coupling is left out, which can move the gradients at and beside Ce. In our tests it moved some heavy elements' by next to nothing, and Bi's in Bi₂Se₃ by over half."], "caution": "Some of these results are doubtful; see the notes after them.", "structure": {"cell": {"a": 6.252, "b": 8.554, "c": 6.438, "beta": 91.27}, "sites": [["Na", "2i", 0, 0.2383, 0], ["Sr", "1g", 0.5, 0, 0.5], ["Ce", "1h", 0.5, 0.5, 0.5], ["Cl", "2m", 0.233, 0, 0.1526], ["Cl", "2n", 0.247, 0.5, 0.1708], ["Cl", "4o", 0.2637, 0.2744, 0.6553]], "relaxed_in": "r²SCAN+rVV10", "starting_structure": "a calculated one from the Alexandria database"}, "values": {"sites": {"Na": {"Vzz_1e21_V_per_m2": 0.5, "asymmetry": 0.56, "isotope": "23Na", "quadrupole_coupling_size_MHz": 1.25, "highest_NQR_line_MHz": 0.654}, "Sr": {"Vzz_1e21_V_per_m2": -9.73, "asymmetry": 0.5, "isotope": "87Sr", "quadrupole_coupling_size_MHz": 71.7, "highest_NQR_line_MHz": 11.7}, "Ce": {"Vzz_1e21_V_per_m2": null}, "Cl1": {"Vzz_1e21_V_per_m2": -1.81, "asymmetry": 0.39, "Vzz_axis": "at 73° to its shortest bond (to Na)", "isotope": "35Cl", "quadrupole_coupling_size_MHz": 3.57, "highest_NQR_line_MHz": 1.83}, "Cl2": {"Vzz_1e21_V_per_m2": 4.89, "asymmetry": 0.4, "Vzz_axis": "towards a neighbouring Ce", "isotope": "35Cl", "quadrupole_coupling_size_MHz": 9.66, "highest_NQR_line_MHz": 4.96}, "Cl3": {"Vzz_1e21_V_per_m2": -4.28, "asymmetry": 0.87, "Vzz_axis": "at 88° to its shortest bond (to Ce)", "isotope": "35Cl", "quadrupole_coupling_size_MHz": 8.45, "highest_NQR_line_MHz": 4.72}}}, "ground_state": {"method": "r²SCAN+rVV10", "program": "dft", "energy_above_hull_meV_per_atom": 61, "magnetic_order": "none"}, "notes_on_the_results": {"notes": ["In 10²¹ V/m², Vzz comes out as +5.19 (asymmetry 0.53) at Ce. That isn't given as a value, since the f shell may be partly filled, and this calculation can't be relied on for which of its orbitals are filled.", "By Löwdin's projections, Cl1's p orbital along the axis of Vzz holds 1.91 electrons, and the two across it 1.88 each on average; Cl2's p orbital along the axis of Vzz holds 1.73 electrons, and the two across it 1.86 each on average; Cl3's p orbital along the axis of Vzz holds 1.85 electrons, and the two across it 1.78 each on average. These counts move charge from anions to cations, so they compare only between sites with like neighbours, and to about 0.03 electron. In our tests an imbalance of under 0.2 electron followed the gradient poorly.", "Where the asymmetry is near 1, Vzz's sign and axis say little.", "The remaining notes are on the crystal's structure and ground state.", "At its size, the gap in r²SCAN+rVV10 is typically 20 to 40% too narrow, by our tests, and can be under half the real one."]}, "run_times": {"this_property": ["r²SCAN+rVV10 single point with electric field gradients (12 atoms, 108 k-points): 18 s on 16 vCPUs (Intel Xeon).", "r²SCAN+rVV10 single point (12 atoms, 108 k-points): 10 s on 16 vCPUs (AMD EPYC).", "Together these used 7.5 vCPU-minutes."]}}